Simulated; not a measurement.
{"material": "amorphous SiO₂/largely crystalline HfO₂ with an oxide layer of 75% Tm and 25% Po", "family": "dipole layers between amorphous silica and largely crystalline hafnia", "design": {"dopant": "Po", "codopant": "Tm", "share": 75}, "added_cations_1e14_per_cm2": {"Po": 1.81, "Tm": 5.44}, "method": "Learned potentials made this structure. NEP89 quenched the two films, and PET-MAD relaxed them, and then, with every mass set to 25 u, melted the middle of the stack at 5000 K, held it at 3200 K for 4.5 ps, cooled it to 1400 K in 9 ps and then to 100 K, and relaxed it. r²SCAN in our DFT code at 500 eV (PAW, Γ point, dipole correction) then relaxed it for up to 12 steps, towards 0.12 eV/Å. Atoms tagged 0 stayed where the potentials put them, and those tagged 2 moved as one body. The undoped stacks' and crystalline oxides' values were calculated beforehand in our DFT code, with the same PAW files. A threshold shift is the vacuum step of a blank, which is the same stack with a layer of HfO₂, less this stack's. The learned potential is poor for open 4f shells, so it melted Lu in place of Tm, and only the DFT relaxation tells the two apart. There Tm is trivalent, with its 4f electrons held in the core, so their levels are left out of the gap.", "check_against_measurements": "This method missed its check: for six elements, differences between mean shifts were 0.32 V off, where 0.25 was allowed and predicting no change gives 0.44. That supports a large change's direction, and not its size. The other quantities are unchecked. No measured shift was compared for Po. No measured shift was compared for Tm.", "limits": "There is no silicon channel, gate metal or fixed charge, and the layer was put at the interface by hand. The potentials have no explicit long-range electrostatics. PET-MAD's energies favour large dipoles more than r²SCAN's do, so it probably exaggerates differences between layers. The slab's free faces can set its gap. The melt's height is fixed by an assumed volume for each oxide, which the added thickness mostly repeats.", "note": "This is one small glass. Its step scatters from glass to glass by 0.6 to 1.2 V, depending on the layer, so only the mean of many is a prediction. A state's shares are as our DFT code divides it among the atoms, and another division would give other shares.", "caution": "Some of these results are doubtful; see the notes after them.", "zero_of_the_shifts": "The blank only adds HfO₂ to HfO₂, which should shift nothing, yet its vacuum step lies 0.26 ± 0.05 V from that of the stack with no layer, for an unknown cause. So the zero of these shifts is unsure by about that much, and those from the blank were mostly more negative than the measured ones.", "threshold_shift_of_all_cells_V": {"mean": -0.529, "standard_error": 0.073, "cells": 125, "mean_from_the_stack_with_no_layer": -0.262}, "r2SCAN": {"vacuum_step_hafnia_less_silica_eV": 0.291, "slab_gap_eV": 1.431, "highest_filled_state_shares": {"O": 0.95, "Si": 0.0, "Hf": 0.05, "Po": 0.0, "Tm": 0.0}, "lowest_empty_state_shares": {"O": 0.47, "Si": 0.02, "Hf": 0.0, "Po": 0.5, "Tm": 0.01}, "threshold_shift_V": -1.582, "largest_force_left_eV_per_angstrom": 1.362, "dopants": {"Po": {"effective_coordination_number": 2.66, "oxygen_bond_angstrom": 2.012, "share_of_its_oxygens_on_Si": 0.83, "share_of_its_oxygens_on_Hf": 0.0}, "Tm": {"effective_coordination_number": 4.96, "oxygen_bond_angstrom": 2.182, "share_of_its_oxygens_on_Si": 0.5, "share_of_its_oxygens_on_Hf": 0.62}}, "Si_O_Si_bridges": 35, "oxygens_on_one_Si": 26, "O_O_bonds": 0}, "structure_from_the_learned_potentials": {"cell_angstrom": [10.5, 10.5, 29.0], "elements": "O Si O Si O O O Si Si Si Si O O O O O O O Si O O O O O O O O Si Si O O O Si Si Si Si O O O O O Si O Si Si O O Si O O O Si Si Si O O Si O O O O O O O O O O Si Si O O Si O O O Hf Hf O O O O Hf Hf O O Hf O O O Hf Hf O Hf O O O O O O Hf Hf Hf O Hf Hf O O O O O O O O O Hf Hf Hf O O O O Hf Hf O O O Hf O O Hf O Hf Hf O Hf O O O O Hf O O O O O Po O Tm Tm Po O Tm Tm O O O O O Tm O O O Tm O O", "tags": "000111001000100001110011001000101100001100001110000111111100111110111110122111221122221221111121112222111211111111122221222222111121212122122222111111111111111111111", "positions_angstrom": [[5.39, 8.342, 5.663], [2.246, 3.444, 5.747], [2.34, 6.485, 7.731], [3.61, 9.112, 10.493], [9.387, 5.11, 11.095], [5.285, 2.108, 14.177], [1.194, 2.421, 5.03], [0.856, 8.887, 6.246], [8.762, 0.173, 14.801], [4.861, 2.137, 6.362], [2.404, 6.354, 6.102], [0.125, 1.775, 7.355], [10.018, 9.272, 9.921], [1.341, 10.381, 5.808], [5.27, 7.155, 7.979], [6.27, 3.005, 6.374], [5.158, 4.375, 8.222], [3.717, 2.821, 10.257], [2.765, 1.493, 10.502], [5.863, 8.038, 16.6], [3.773, 2.955, 5.455], [7.704, 4.504, 8.258], [7.384, 0.385, 13.892], [3.298, 9.087, 12.063], [3.962, 6.274, 5.734], [1.108, 8.76, 7.843], [2.562, 8.059, 9.85], [6.443, 4.4, 7.226], [5.823, 9.786, 6.277], [7.312, 9.922, 5.688], [4.752, 10.094, 14.023], [1.628, 7.661, 5.507], [5.319, 9.522, 16.876], [7.559, 4.96, 14.897], [0.986, 2.712, 8.335], [5.941, 8.342, 8.835], [6.418, 5.698, 6.234], [5.719, 9.681, 7.906], [3.47, 0.134, 9.949], [6.176, 2.478, 9.78], [4.353, 1.982, 7.913], [0.433, 1.247, 5.851], [5.031, 0.62, 5.804], [8.786, 10.09, 6.241], [8.923, 3.998, 12.251], [5.108, 8.549, 10.197], [3.469, 4.094, 16.402], [1.553, 7.498, 8.745], [9.752, 8.802, 5.978], [9.444, 0.815, 5.389], [1.853, 4.984, 5.412], [2.015, 4.972, 12.606], [0.239, 5.107, 10.171], [3.095, 3.387, 17.823], [5.926, 5.181, 14.964], [8.401, 2.757, 11.277], [5.892, 0.661, 14.476], [8.061, 0.265, 10.305], [0.121, 3.906, 8.982], [8.699, 10.322, 7.856], [7.54, 8.295, 9.159], [8.645, 1.129, 16.092], [6.229, 5.78, 18.202], [0.426, 6.543, 9.45], [1.459, 1.776, 9.56], [2.088, 3.343, 7.346], [1.522, 4.683, 11.067], [8.571, 9.554, 9.273], [4.806, 3.005, 9.069], [7.966, 4.21, 16.298], [7.769, 4.344, 13.335], [5.295, 6.881, 6.377], [10.222, 3.497, 12.987], [7.969, 0.658, 23.966], [7.641, 9.408, 22.153], [7.446, 4.266, 18.491], [0.675, 2.534, 14.491], [3.702, 0.423, 19.932], [10.41, 0.662, 23.915], [5.112, 9.414, 21.957], [2.311, 1.227, 12.024], [2.873, 0.083, 13.658], [1.279, 4.157, 22.442], [2.718, 4.156, 23.968], [5.159, 7.662, 23.915], [9.115, 5.908, 23.542], [9.078, 4.104, 19.854], [7.969, 4.157, 23.97], [2.392, 2.407, 22.154], [0.079, 2.648, 19.8], [2.181, 8.167, 16.467], [0.857, 5.772, 18.369], [7.825, 0.799, 17.83], [3.543, 4.389, 19.019], [2.719, 0.656, 23.968], [1.095, 7.514, 20.311], [8.748, 5.962, 18.186], [0.913, 0.661, 20.1], [7.641, 2.409, 22.154], [3.864, 5.907, 23.543], [3.864, 9.406, 23.542], [6.529, 4.159, 22.443], [0.591, 7.165, 15.951], [10.037, 5.907, 19.858], [10.401, 9.206, 19.696], [2.391, 9.408, 22.153], [1.236, 6.32, 13.132], [9.115, 7.689, 20.006], [6.576, 2.402, 18.173], [1.138, 4.335, 20.394], [9.982, 0.836, 13.887], [8.823, 9.654, 18.507], [6.343, 3.878, 20.242], [3.612, 5.408, 12.719], [5.276, 2.231, 19.778], [1.278, 0.658, 22.442], [9.115, 2.408, 23.543], [10.41, 4.163, 23.912], [10.364, 2.415, 21.958], [6.431, 7.902, 20.309], [7.97, 7.657, 23.967], [1.279, 7.658, 22.44], [9.114, 9.407, 23.542], [2.719, 7.656, 23.966], [10.363, 9.417, 21.956], [10.362, 5.916, 21.956], [2.598, 6.176, 19.506], [3.699, 9.744, 17.101], [6.338, 0.689, 20.361], [4.955, 9.218, 19.999], [2.391, 5.906, 22.153], [2.452, 0.579, 18.479], [6.528, 7.658, 22.442], [1.289, 9.396, 18.1], [6.528, 0.657, 22.441], [9.216, 1.879, 18.654], [7.642, 5.907, 22.156], [10.41, 7.663, 23.913], [3.703, 7.76, 19.999], [3.864, 2.407, 23.544], [5.114, 2.413, 21.959], [5.159, 4.162, 23.914], [5.16, 0.659, 23.914], [5.112, 5.916, 21.958], [8.675, 6.175, 14.881], [9.834, 0.081, 11.619], [1.655, 2.56, 18.26], [10.018, 7.695, 14.178], [10.058, 5.411, 16.58], [8.108, 2.602, 9.272], [1.864, 9.025, 14.402], [7.468, 7.726, 18.516], [3.09, 7.405, 13.346], [2.238, 1.354, 14.986], [9.026, 9.175, 15.241], [3.574, 7.238, 15.296], [9.439, 8.91, 12.504], [6.084, 9.784, 18.308], [4.24, 3.857, 14.374], [3.073, 6.877, 17.706], [0.317, 3.596, 15.98], [3.992, 2.023, 18.018], [4.828, 6.123, 16.681], [6.035, 0.276, 16.092], [2.151, 3.699, 13.614]]}, "structure_after_r2SCAN": {"cell_angstrom": [10.5, 10.5, 29.0], "elements": "O Si O Si O O O Si Si Si Si O O O O O O O Si O O O O O O O O Si Si O O O Si Si Si Si O O O O O Si O Si Si O O Si O O O Si Si Si O O Si O O O O O O O O O O Si Si O O Si O O O Hf Hf O O O O Hf Hf O O Hf O O O Hf Hf O Hf O O O O O O Hf Hf Hf O Hf Hf O O O O O O O O O Hf Hf Hf O O O O Hf Hf O O O Hf O O Hf O Hf Hf O Hf O O O O Hf O O O O O Po O Tm Tm Po O Tm Tm O O O O O Tm O O O Tm O O", "tags": "000111001000100001110011001000101100001100001110000111111100111110111110122111221122221221111121112222111211111111122221222222111121212122122222111111111111111111111", "positions_angstrom": [[5.39, 8.342, 5.663], [2.246, 3.444, 5.747], [2.34, 6.485, 7.731], [3.605, 9.112, 10.447], [9.788, 5.12, 11.275], [5.925, 2.176, 13.966], [1.194, 2.421, 5.03], [0.856, 8.887, 6.246], [9.281, 0.132, 14.88], [4.861, 2.137, 6.362], [2.404, 6.354, 6.102], [0.125, 1.775, 7.355], [10.006, 9.343, 9.972], [1.341, 10.381, 5.808], [5.27, 7.155, 7.979], [6.27, 3.005, 6.374], [5.158, 4.375, 8.222], [3.742, 2.78, 10.261], [2.767, 1.469, 10.477], [6.475, 8.007, 16.479], [3.773, 2.955, 5.455], [7.704, 4.504, 8.258], [8.039, 0.436, 13.744], [3.338, 9.106, 12.012], [3.962, 6.274, 5.734], [1.108, 8.76, 7.843], [2.569, 8.045, 9.836], [6.443, 4.4, 7.226], [5.823, 9.786, 6.277], [7.312, 9.922, 5.688], [5.354, 10.218, 13.404], [1.628, 7.661, 5.507], [5.994, 9.506, 16.75], [8.195, 4.884, 14.994], [0.986, 2.712, 8.335], [5.941, 8.342, 8.835], [6.418, 5.698, 6.234], [5.719, 9.681, 7.906], [3.443, 0.116, 9.87], [6.185, 2.412, 9.696], [4.353, 1.982, 7.913], [0.433, 1.247, 5.851], [5.031, 0.62, 5.804], [8.786, 10.09, 6.241], [9.296, 3.846, 12.195], [5.101, 8.539, 10.188], [4.11, 4.072, 16.28], [1.553, 7.498, 8.745], [9.752, 8.802, 5.978], [9.444, 0.815, 5.389], [1.853, 4.984, 5.412], [2.575, 5.125, 12.333], [0.448, 5.128, 10.146], [3.869, 3.369, 17.727], [6.551, 5.067, 14.954], [8.179, 3.14, 11.192], [6.449, 0.679, 14.172], [8.108, 0.421, 10.308], [0.121, 3.906, 8.982], [8.699, 10.322, 7.856], [7.529, 8.383, 9.216], [9.02, 0.984, 16.195], [7.017, 5.86, 18.146], [0.399, 6.558, 9.385], [1.455, 1.785, 9.564], [2.088, 3.343, 7.346], [1.904, 4.892, 10.837], [8.565, 9.662, 9.335], [4.816, 2.998, 9.065], [8.656, 4.18, 16.382], [8.518, 4.139, 13.554], [5.295, 6.881, 6.377], [10.542, 2.874, 12.396], [8.876, 0.693, 23.888], [8.548, 9.443, 22.074], [8.212, 4.342, 18.491], [1.256, 2.488, 14.081], [4.608, 0.45, 19.866], [11.316, 0.698, 23.837], [6.019, 9.45, 21.878], [2.331, 1.152, 12.002], [3.404, 0.098, 13.552], [2.185, 4.193, 22.363], [3.625, 4.192, 23.89], [6.066, 7.698, 23.836], [10.021, 5.943, 23.463], [9.949, 4.095, 19.759], [8.876, 4.193, 23.892], [3.298, 2.443, 22.075], [0.954, 2.675, 19.761], [2.861, 8.134, 16.505], [1.668, 5.718, 18.276], [8.566, 0.794, 18.093], [4.41, 4.417, 18.846], [3.626, 0.692, 23.889], [1.946, 7.524, 20.21], [9.551, 5.971, 18.161], [1.841, 0.693, 20.071], [8.548, 2.444, 22.076], [4.77, 5.942, 23.464], [4.771, 9.442, 23.463], [7.435, 4.195, 22.364], [1.23, 7.179, 15.93], [10.882, 5.92, 19.797], [11.211, 9.218, 19.676], [3.298, 9.443, 22.075], [1.836, 6.414, 13.034], [9.953, 7.681, 19.956], [7.367, 2.475, 18.146], [2.06, 4.387, 20.313], [10.572, 0.725, 13.999], [9.619, 9.626, 18.504], [7.149, 3.936, 20.203], [4.174, 5.51, 12.46], [6.092, 2.261, 19.715], [2.184, 0.693, 22.364], [10.022, 2.444, 23.465], [11.316, 4.198, 23.833], [11.27, 2.45, 21.879], [7.308, 7.978, 20.208], [8.876, 7.693, 23.889], [2.186, 7.693, 22.361], [10.021, 9.443, 23.464], [3.625, 7.692, 23.887], [11.27, 9.452, 21.877], [11.269, 5.952, 21.878], [3.432, 6.147, 19.522], [4.388, 9.71, 17.1], [7.315, 0.761, 20.187], [5.773, 9.19, 19.927], [3.298, 5.942, 22.075], [3.272, 0.574, 18.463], [7.435, 7.693, 22.363], [2.032, 9.422, 18.063], [7.435, 0.693, 22.363], [10.109, 1.765, 18.73], [8.548, 5.942, 22.077], [11.317, 7.698, 23.834], [4.553, 7.73, 20.036], [4.771, 2.442, 23.465], [6.02, 2.449, 21.881], [6.066, 4.197, 23.836], [6.066, 0.695, 23.835], [6.019, 5.952, 21.879], [9.257, 6.143, 14.93], [10.016, 0.064, 11.747], [2.434, 2.576, 18.152], [10.58, 7.63, 14.207], [10.829, 5.344, 16.556], [8.097, 2.629, 9.311], [2.65, 9.099, 14.562], [8.315, 7.747, 18.406], [3.74, 7.435, 13.335], [2.968, 1.592, 14.71], [9.466, 9.091, 15.192], [4.147, 7.041, 15.263], [10.124, 8.857, 12.5], [6.833, 9.822, 18.131], [4.752, 3.848, 14.244], [3.84, 6.943, 17.752], [0.803, 3.624, 15.467], [4.779, 2.025, 17.941], [5.502, 6.069, 16.694], [6.402, 0.164, 15.706], [2.624, 3.774, 13.216]]}, "notes_on_the_results": {"known_limit": "Where our DFT code holds a lanthanide's 4f shell in the core, it uses pslibrary's PAW files with an added f projector. That projector was set by agreement with VASP, so a repeat in VASP isn't wholly independent. "}, "run_times": ["melt and quench of 2 cells with the learned potential PET-MAD, 64 runs (165 atoms): 2,279 to 7,648 s each on 4 vCPUs (AMD EPYC, Intel Xeon).", "r²SCAN relaxation in our DFT code, 127 runs (165 atoms): 363 to 1,879 s each on 16 vCPUs (AMD EPYC, Intel Xeon).", "HSE06 single point in our DFT code, 4 runs (165 atoms): 775 to 1,304 s each on 16 vCPUs (AMD EPYC, Intel Xeon)."]}